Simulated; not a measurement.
{"formula": "SrLa2TiN4", "space_group": "Cmcm", "property": "band gap", "method": {"name": "HSE06, without phonons or spin–orbit coupling, but for the values that name the coupling", "program": "dft", "known_error": "In our tests on 150 semiconductors to which it gave 1 to 4 eV, HSE06 missed the measured gap by 0.3 eV on average, and was up to about 1 eV too narrow in ionic ones."}, "notes": ["In our tests on 16 gaps under 4 eV, HSE06 with the coupling was 0.2 eV narrower than measured on average, and it can be 1 eV narrower in an ionic crystal.", "Coordinates of k are in the reciprocal axes of the conventional cell."], "structure": {"cell": {"a": 3.636, "b": 12.44, "c": 12.525}, "sites": [["Sr", "4c", 0, 0.1075, 0.25], ["La", "8f", 0, 0.3706, 0.0387], ["Ti", "4c", 0, 0.8288, 0.25], ["N", "4a", 0, 0, 0], ["N", "4c", 0, 0.4049, 0.25], ["N", "8f", 0, 0.2612, 0.6305]], "relaxed_in": "r²SCAN", "starting_structure": "a calculated one from the Alexandria database"}, "values": {"band_gap_eV": 2.03, "gap_type": "indirect", "valence_top_at": "zone-boundary point k = (0.5, 0.5, 0)", "conduction_bottom_at": "zone-boundary point k = (0, 1, 0)", "least_direct_gap_eV": 2.12, "least_direct_gap_at": "zone-boundary point k = (0.5, 0.5, 0)", "band_gap_with_spin_orbit_eV": 1.95}, "ground_state": {"method": "r²SCAN", "program": "dft", "energy_above_hull_meV_per_atom": 99, "band_gap_eV": 1.39, "magnetic_order": "none"}, "notes_on_the_results": {"notes": ["The gap with spin–orbit coupling is HSE06's, less the 0.08 eV that the coupling takes from the gap in r²SCAN on this structure."]}, "run_times": {"this_property": ["HSE06 single point (16 atoms, 96 k-points): 24 s on 16 vCPUs (AMD EPYC).", "r²SCAN+SOC single point with band energies (16 atoms, 40 k-points, with a search for the band edges over many further k-points): 26 s on 16 vCPUs (AMD EPYC).", "Together these used 13 vCPU-minutes.", "Of these, the runs added for a study of the band edges with spin–orbit coupling (methods run: r²SCAN+SOC) used 6.9 vCPU-minutes.", "A calculation may also rest on runs that weren't added for it."]}}